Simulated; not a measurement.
{"formula": "Ni14AlAs", "space_group": "P4/mmm", "property": "magnetocrystalline anisotropy and orbital moments", "method": {"name": "r²SCAN with spin–orbit coupling, in the projected form, by second variation, summed by tetrahedra, without the spins' canting", "program": "dft", "known_error": "On 20 ferromagnetic metals in our tests, given their measured structures and orders, it had the measured easy direction for 16 and the anisotropy constant within a factor of two for 10, but another order can reverse its sign. r²SCAN has no unique form for spins that can tilt. On 60 random magnets with small cells, in the DFT code but with smearing, older PAW data and coarser k-meshes, the spin–orbit part in its multicollinear form, which we trust less, differed from the projected form's by a median of 21%, and had the other sign for 6."}, "notes": ["The anisotropy is for 0 K, and includes the dipolar energy. We haven't tested the orbital moments against measurements.", "An element's sites are numbered as they come in the structure.", "The remaining notes are on the crystal's structure and ground state.", "r²SCAN can give a metal moments that are too large, or that the real one lacks, and can choose the wrong order."], "caution": "Some of these results are doubtful; see the notes after them.", "structure": {"cell": {"a": 4.974, "c": 6.997}, "sites": [["Ni", "1a", 0, 0, 0], ["Ni", "1c", 0.5, 0.5, 0], ["Ni", "2e", 0, 0.5, 0.5], ["Ni", "2f", 0, 0.5, 0], ["Ni", "8r", 0.2497, 0.2497, 0.2452], ["Al", "1b", 0, 0, 0.5], ["As", "1d", 0.5, 0.5, 0.5]], "relaxed_in": "r²SCAN", "starting_structure": "a calculated one from the Alexandria database"}, "values": {"anisotropy_constant_MJ_per_m3": 0.034, "anisotropy_energy_meV_per_magnetic_atom": 0.0031, "easy_axis": "c", "direction_is_clear_of_the_k_point_error": false, "spin_magnetisation_T": 0.53, "orbital_moments_μB": {"spins along c": {"Ni1": 0.07, "Ni2": 0.074, "Ni3": 0.015, "Ni4": 0.045, "Ni5": 0.038}, "spins along a": {"Ni1": 0.077, "Ni2": 0.081, "Ni3": 0.02, "Ni4": 0.049, "Ni5": 0.035}}}, "ground_state": {"method": "r²SCAN", "program": "dft", "energy_above_hull_meV_per_atom": 50, "magnetic_order": "ferromagnetic", "kind_of_order_is_decided_in_this_method": false}, "notes_on_the_results": {"notes": ["Spin–orbit coupling is added to the collinear state by second variation. In r²SCAN the spin moments within atomic spheres are Ni1 0.86, Ni2 0.90, Ni3 0.32, Ni4 0.78, Ni5 0.59, Al −0.04 μB. The magnetic atoms are taken to be those of Ni1, Ni2, Ni4 and Ni5.", "The easy axis comes out as c. Spins at right angles to it, along a, cost 0.0031 meV per magnetic atom more, so K = 0.0339 MJ/m³, to within about 0.0341 from the k-points and how they are summed. K is too near its error, so which direction is easier isn't settled.", "In meV per magnetic atom, the energy along a less that along c is made of +0.0095 from spin–orbit coupling in second variation with smearing, −0.0047 from removing the smearing and −0.0017 from the dipolar fields between the atoms (without a sample's shape). Half the change in each element's spin–orbit energy is Ni +0.0064, Al +0.0000, As +0.0040. That splits what two elements cause together equally between them, and would add up to the first part if second order were exact.", "Orbital moments are means over a site's atoms, projected on orthogonalised (Löwdin) atomic orbitals, in second variation, and positive where parallel to the atom's spin.", "The anisotropy field 2|K|/M would be 0.161 T and the hardness 0.39, but no field, magnetic hardness or energy product is given as a value, since K's sign isn't settled.", "The dipolar part is summed over the spin density of the run without spin–orbit coupling. It leaves out each atom's field on itself, taking an atom to be all the points that lie nearest to it.", "In its projected form, r²SCAN sees the spin density only along the direction that is being tested, so a tilt of the spins away from that direction has no exchange field. Symmetry lets the spins cant when they lie along some of these directions. The projected form leaves out the energy of that canting, which can exceed the whole anisotropy, and reverse its sign.", "By the DFT code's own check, the state without spin–orbit coupling may be unstable. No lower one was sought, and it could have another anisotropy.", "The finest k-mesh has 5,832 points. The directions' energies are summed on it by tetrahedra, which have no smearing but converge more slowly with the k-mesh. The density, the spin and orbital moments and the elements' shares have a Gaussian smearing of 0.1 eV. The PAW data and the cutoff, of 528 eV, are the defaults of the DFT code.", "The remaining notes are on the crystal's structure and ground state.", "The magnetic order is undecided, since the lowest states are too close to rank with confidence."]}, "run_times": {"this_property": ["r²SCAN single point (16 atoms, 216 k-points, spin-polarised): 38 s on 4 vCPUs (Intel Xeon).", "NumPy and SciPy, dipolar sum over the spin density: 8 s on 4 vCPUs (Intel Xeon).", "r²SCAN single point with force-theorem magnetic anisotropy, continued from the converged state, 2 runs (16 atoms, 216 k-points, spin-polarised): 6.2 min (1,728-point k-mesh for the non-self-consistent bands) and 13 min (5,832-point k-mesh for the non-self-consistent bands) on 4 vCPUs (Intel Xeon).", "Together these used 80 vCPU-minutes."]}}